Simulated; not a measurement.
{"formula": "Ba2InSi", "space_group": "Amm2", "property": "magnetic ground state among collinear orders", "method": {"name": "r²SCAN", "program": "dft", "known_error": "On metals with no moment on V to Ni or in an f shell in our tests, it told rightly whether a magnet has a net moment or is an antiferromagnet in 4 of 7, gave moments to 7 of 18 that have no magnetic order, and made weak magnets' moments several times too large. Its competing phases and elements may have used any of our builds. Put on one zero, their energies agreed within 0.13 meV per atom in nine of ten, but about one magnetic run in fifty ended in another state."}, "notes": ["The moments are spins alone, and a site's is that within a sphere whose radius is about 0.4 of its atom's shortest bond.", "A label such as Ba1 counts that element's sites, in the structure's order."], "caution": "Some of these results are doubtful; see the notes after them.", "values": {"magnetic_order": "ferromagnetic", "kind_of_order_is_decided_in_this_method": false, "net_moment_μB_per_formula_unit": 0.54, "magnetisation_T": 0.043, "site_moments_μB": {"Ba1": 0.04, "Ba2": 0.07, "In": 0.06}, "spin_polarisation_at_fermi_level_percent": -38, "list_of_orders": [{"order": "parallel spins", "energy_meV_per_magnetic_atom": 0}, {"order": "no moments", "energy_meV_per_magnetic_atom": 4.9}]}, "structure": {"cell": {"a": 4.524, "b": 5.124, "c": 12.709}, "sites": [["Ba", "2a", 0, 0, 0], ["Ba", "2b", 0.5, 0, 0.2793], ["In", "2a", 0, 0, 0.6983], ["Si", "2b", 0.5, 0, 0.5714]], "relaxed_in": "r²SCAN", "starting_structure": "a calculated one from the Alexandria database"}, "ground_state": {"method": "r²SCAN", "program": "dft", "energy_above_hull_meV_per_atom": 43}, "notes_on_the_results": {"notes": ["By their coarse meshes of k-points, the list's energies can be several meV off.", "The polarisation is averaged over about 0.1 eV, and is negative since it favours the minority spin.", "The magnetic order is undecided, since no order with opposed spins was tried. The values are for parallel spins. DFT often gives a metal weak moments that the real one lacks, so this one's may not be real.", "This is the lowest state found from two collinear starts. The list's distances and energies, per Ba or In atom, are from rougher runs with fewer k-points, on the structure relaxed from parallel spins. With the two compared states relaxed and with the full k-points, the best other state lies 4.3 meV per Ba or In atom higher."]}}